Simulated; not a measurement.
{"formula": "Ba2Zn3In5", "space_group": "Ibam", "property": "plasma frequency and Fermi velocity", "method": {"name": "r²SCAN", "program": "The DFT code and BoltzTraP2 26.3.1", "known_error": "In our tests on 28 metals, its plasma frequencies missed the measured ones by 13% in the median and were mostly too high, most of all in the magnets Fe and FeSn, at 1.7 and 2.6 times the measured."}, "notes": ["BoltzTraP2 interpolated the bands from 10456 irreducible k-points. The sums over the Fermi surface are at 300 K, without spin–orbit coupling. The plasma frequency is Drude's, unscreened. All electrons are taken to have one mean free path λ, which isn't calculated. Correlations that make electrons heavier are left out."], "values": {"plasma_frequency_eV": 4.42, "rms_fermi_velocity_1e5_m_per_s": 7.18, "resistivity_times_mean_free_path_1e-16_ohm_m2": 19.3, "lowest_plasma_frequency_eV": 4.11, "highest_plasma_frequency_eV": 4.59, "resistivity_times_mean_free_path_along_best_axis_1e-16_ohm_m2": 17.9, "resistivity_times_mean_free_path_along_worst_axis_1e-16_ohm_m2": 22.5}, "structure": {"cell": {"a": 11.764, "b": 13.416, "c": 6.708}, "sites": [["Ba", "8j", 0.2464, 0.1269, 0], ["Zn", "4a", 0, 0, 0.25], ["Zn", "8j", 0.1355, 0.3787, 0], ["In", "4b", 0.5, 0, 0.25], ["In", "8g", 0, 0.2584, 0.25], ["In", "8j", 0.1336, 0.8825, 0]], "relaxed_in": "r²SCAN", "starting_structure": "a calculated one from the Alexandria database"}, "ground_state": {"method": "r²SCAN", "program": "dft", "energy_above_hull_meV_per_atom": 24, "magnetic_order": "none"}, "notes_on_the_results": {"notes": ["The plasma frequency is 4.59 eV along b, 4.53 along c and 4.11 along a, with a root mean square of 4.42. On their own k-mesh, these sums have 0.38 states per eV and atom at the Fermi level.", "The resistivity times λ is 17.9 × 10⁻¹⁶ Ω m² along b, 18.3 along c and 22.5 along a, with a harmonic mean of 19.3."]}, "run_times": {"this_property": ["r²SCAN single point with band energies, 20 runs (20 atoms, 96 k-points): from 11 s (bands at 31 k-points) to 5.7 min (bands at 1,743 k-points) on 16 vCPUs, summing to 36 min.", "BoltzTraP2, band interpolation and Boltzmann transport, 5 runs (20 atoms, 8 bands): from 3 s (31 irreducible k-points) to 14 s (1,408 irreducible k-points) on 4 vCPUs (AMD EPYC), summing to 34 s.", "BoltzTraP2, band interpolation and Boltzmann transport, 2 runs (20 atoms, 8 bands): 51 s (4,017 irreducible k-points) and 7.2 min (10,456 irreducible k-points) on 32 vCPUs.", "Together these used 14 vCPU-hours."]}}